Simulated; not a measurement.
{"formula": "SiO2", "space_group": "P3_221", "property": "a dopant's or impurity's charge states, levels and formation energy", "of": {"defect": "interstitial Li"}, "series": ["Guests between the atoms in SiO2 (P3_221)", "Li between the atoms in different crystals"], "results": {"r²SCAN": {"method": {"name": "r²SCAN supercell at one k-point, searched from several starting structures in PBEsol, with more supplied afterwards, corrected for its size, and set against HSE06's band edges, with the energies of the states that are stable or nearly so from a larger supercell of 162 atoms", "program": "VASP 6.6.1 for the supercells and the alignment of the band edges, and our DFT code for the host's permittivities, gap in HSE06 and competing phases, with our own scripts for the search, the relaxations and the size correction", "known_error": "As it's run here, against 10 measured levels of interstitials (all in Si or Ge), this method was 0.08 eV off on average, or 7% of the gap (18% at worst), where guessing mid-gap is 27% off. Any that it didn't find in the gap (2) count as at its edge. That passed our mark. The tests of the method as it's run here weren't blind: the calculation, and our rules for which values count, were refined after results on those cases had been seen, though nothing was fitted to them. Formation energies were checked only for 8 interstitial 3d metals in Si, and were 0.43 eV (16%) from measured ones on average, and mostly too low.", "formation_energies": "They are VASP's, all lowered by 0.04 eV, which is our DFT code's difference from it on single points at a charge of +1, each with its own elements. That is because VASP's PAW files here are lighter."}, "values": {"host_band_gap_in_HSE06_eV": 7.79, "stable_charges": null, "transition_levels": [{"charges": "+1/0", "above_valence_band_eV": null, "below_conduction_band_eV": null}], "formation_energy_with_fermi_level_at_valence_band_top_eV": {"+1": -4.33, "0": null}, "formation_energy_with_fermi_level_in_mid_gap_eV": -0.43, "growth_for_these_energies": {"favours_the_defect": "most", "chemical_potentials_from_elements_at_0_K_eV": {"Li": -1.43}, "in_equilibrium_with": ["elemental Si", "solid Li₂Si₂O₅ from the Materials Project"]}, "unpaired_electrons": {"+1": 0, "0": 1}}, "bader_charges": {"method": "Bader's partition of r²SCAN's density in our DFT code, on VASP's structures and spins, in units of e. They are usually much smaller than formal charges.", "by_the_cell's_charge": {"+1": {"guest": 0.9, "nearest_neighbours": [{"element": "O", "count": 4, "mean_charge": -1.7, "in_the_perfect_crystal": -1.68}]}, "−1": {"guest": 0.9, "nearest_neighbours": [{"element": "O", "count": 3, "mean_charge": -1.69, "in_the_perfect_crystal": -1.68}]}}}, "second_code": {"method": "Our DFT code repeated the stable states in r²SCAN as single points on VASP's structures and spins, with its own PAW files and its own energies of the elements. It then searched each for a lower electronic state, with the spin free and the atoms held. The structures, the band edges, any change in a larger supercell and any hydrogen-like estimate are taken from the first calculation, so those aren't checked. For a localised carrier only the closed shell at its structure was repeated, since its energy is taken from that.", "formation_energy_from_the_elements_in_mid_gap": {"VASP_eV": -1.82, "dft_eV": -1.86, "difference_as_percent": -2.0}, "search_by_charge": {"+1": "It found no state more than 0.05 eV lower.", "−1": "It found no state more than 0.05 eV lower."}}}, "HSE06": {"method": {"name": "HSE06 supercell at one k-point, with the atoms relaxed from where r²SCAN left them after a search in PBEsol, and also from where the other hybrid did, and from the structures that were supplied afterwards, and corrected for its size, with r²SCAN's changes of energy in a larger supercell of 162 atoms", "program": "Our DFT code, after the semilocal runs in VASP 6.6.1, with our own scripts for the search, the relaxations and the size correction", "known_error": "As it's run here, against 9 measured levels of interstitials (all in Si or Ge), this method was 0.13 eV off on average, or 12% of the gap (28% at worst), where guessing mid-gap is 26% off. Any that it didn't find in the gap (2) count as at its edge. That missed our pass mark, since it lacked over a fifth of the levels. It gave no value for 1 more. The tests of the method as it's run here weren't blind: the calculation, and our rules for which values count, were refined after results on those cases had been seen, though nothing was fitted to them."}, "values": {"host_band_gap_eV": 7.82, "stable_charges": null, "transition_levels": null}}, "DD-RSH-CAM": {"method": {"name": "DD-RSH-CAM supercell at one k-point, with the atoms relaxed from where r²SCAN left them after a search in PBEsol, and also from where the other hybrid did, and from the structures that were supplied afterwards, and corrected for its size, with r²SCAN's changes of energy in a larger supercell of 162 atoms", "program": "Our DFT code, after the semilocal runs in VASP 6.6.1, with our own scripts for the search, the relaxations and the size correction", "known_error": "As it's run here, against 9 measured levels of interstitials (all in Si or Ge), this method was 0.23 eV off on average, or 20% of the gap (54% at worst), and mostly too high, where guessing mid-gap is 26% off. Any that it didn't find in the gap (2) count as at its edge. That missed our pass mark, since it lacked over a fifth of the levels. It gave no value for 1 more. The tests of the method as it's run here weren't blind: the calculation, and our rules for which values count, were refined after results on those cases had been seen, though nothing was fitted to them."}, "values": {"host_band_gap_eV": 10.96, "stable_charges": null, "transition_levels": null}}}, "agreement": "No functional gave this defect settled charges or levels, so there are none to compare.", "formation_energy_from_the_elements_in_mid_gap": {"about": "The guest comes from its element at 0 K, and any atom that it replaces returns to its own, so no compound limits their chemical potentials. The Fermi level is in the middle of HSE06's gap, and each method has its own lowest charge there. The elements have r²SCAN's structures and magnetic orders in each method, but for weak moments and moves worth under 0.05 eV, and any change that r²SCAN found in a larger supercell is added in each. Unless it's noted otherwise, the r²SCAN and rev-vdW-DF2 values are VASP's, shifted by our DFT code's difference from it on single points in r²SCAN. The HSE06 value comes from the same code and supercells as its levels, with no dispersion forces. The rev-vdW-DF2 value comes from single points in VASP on r²SCAN's structures and spins, at each charge within 0.5 eV of the lowest in r²SCAN. HSE06's and rev-vdW-DF2's formation energies haven't been checked against measurements.", "r²SCAN": {"program": "VASP, shifted towards our DFT code", "charge": 1, "energy_eV": -1.86}, "HSE06": {"no_value": "It isn't settled in this method."}, "rev-vdW-DF2": {"program": "VASP, shifted towards our DFT code", "charge": 1, "energy_eV": -1.86}, "agreement": {"on_the_sign": "they agree", "spread_eV": 0.0, "spread_as_percent_of_the_mean_size": 0}}, "explaining_quantities": {"about": "These are for the first supercell, and the charges that came out stable, except those whose energy is only an estimate. Each functional relaxes from the last one's structure, and stops once it's predicted to gain under 8 meV more (16 in r²SCAN, after its first step), so distances may be a few hundredths of an Å off its own minimum, or still the last one's. One k-point can split bonds that should be equal, by as much as 6% for a soft centre in a narrow gap, and so a splitting of that size doesn't show a real distortion. A guest's move off its site may be false too. Orbitals are Kohn–Sham ones at the supercell's one k-point, which misses the band edges, and count from that functional's own valence-band top with no correction for the cell's charge, so they aren't transition levels. The nearest atoms needn't all be bonded.", "host_band_edges_on_r²SCAN's_structure_with_the_mean_potentials_aligned": {"r²SCAN": {"valence_band_top_eV": 0.0, "conduction_band_bottom_eV": 6.6}, "HSE06": {"valence_band_top_eV": -0.89, "conduction_band_bottom_eV": 6.9}}, "host_static_permittivity_in_r²SCAN_principal_values": [4.4, 4.4, 4.6], "r²SCAN": {"moments_and_shares": "within VASP's atomic spheres", "by_charge": {"+1": {"is_settled": false, "no_atom_moved_in_this_functional": true, "nearest_atoms_Å": {"O": [1.95, 1.95, 1.96, 1.96]}, "largest_move_of_a_host_atom_Å": 0.14, "the_cell's_moment_μB": 0, "highest_filled_orbital": {"eV": -0.11, "percent_on_the_guest": 0}, "lowest_empty_orbital": {"eV": 6.91, "percent_on_the_guest": 2}}, "0": {"is_settled": false, "nearest_atoms_Å": {"O": [1.85, 1.9, 1.98, 2.04]}, "largest_move_of_a_host_atom_Å": 0.64, "percent_of_the_trapped_carrier_on_the_guest": 0}, "-1": {"is_settled": false, "nearest_atoms_Å": {"O": [1.72, 1.9, 1.98, 2.13]}, "largest_move_of_a_host_atom_Å": 1.5, "the_cell's_moment_μB": 0, "highest_filled_orbital": {"eV": 3.81, "percent_on_the_guest": 0}, "lowest_empty_orbital": {"eV": 7.24, "percent_on_the_guest": 1}}}}, "HSE06": {"moments_and_shares": "Hirshfeld's and Voronoi's, in our DFT code", "by_charge": {"+1": {"is_settled": false, "nearest_atoms_Å": {"O": [1.95, 1.95, 1.96, 1.96]}, "largest_move_of_a_host_atom_Å": 0.12, "the_cell's_moment_μB": 0, "highest_filled_orbital": {"eV": -0.12, "percent_on_the_guest": 0}, "lowest_empty_orbital": {"eV": 8.12, "percent_on_the_guest": 2}}, "-1": {"is_settled": false, "nearest_atoms_Å": {"O": [1.71, 1.89, 1.98, 2.13]}, "largest_move_of_a_host_atom_Å": 1.51, "the_cell's_moment_μB": 0, "highest_filled_orbital": {"eV": 4.14, "percent_on_the_guest": 0}, "lowest_empty_orbital": {"eV": 8.45, "percent_on_the_guest": 1}}}}, "DD-RSH-CAM": {"moments_and_shares": "Hirshfeld's and Voronoi's, in our DFT code", "by_charge": {"+1": {"is_settled": false, "nearest_atoms_Å": {"O": [1.94, 1.94, 1.96, 1.97]}, "largest_move_of_a_host_atom_Å": 0.11, "the_cell's_moment_μB": 0, "highest_filled_orbital": {"eV": -0.13, "percent_on_the_guest": 0}, "lowest_empty_orbital": {"eV": 11.26, "percent_on_the_guest": 2}}, "-1": {"is_settled": false, "nearest_atoms_Å": {"O": [1.68, 1.86, 1.99, 2.2]}, "largest_move_of_a_host_atom_Å": 1.46, "the_cell's_moment_μB": 0, "highest_filled_orbital": {"eV": 5.14, "percent_on_the_guest": 0}, "lowest_empty_orbital": {"eV": 11.58, "percent_on_the_guest": 1}}}}}, "structure": {"host": {"relaxed_in": "r²SCAN", "relaxed_by": "our DFT code", "cell": {"a": 4.92, "c": 5.416}, "sites": [["Si", "3a", 0.4689, 0, "2/3"], ["O", "6c", 0.1439, 0.7308, 0.5489]], "starting_structure": "a measured one from the Crystallography Open Database"}, "defect_in_r²SCAN": {"supercell_vectors_Å": [[-4.92, -8.521, 0.0], [-9.839, 0.0, 0.0], [0.0, 0.0, -10.832]], "the_16_nearest_atoms_from_the_guest_by_charge_Å": {"+1, not settled": [["O", -1.68, -0.76, -0.64], ["O", 0.18, -1.83, 0.65], ["O", 0.2, 1.63, 1.07], ["O", 1.31, 0.99, -1.07], ["Si", -1.28, -2.22, 0.0], ["Si", 1.29, 2.23, 0.0], ["Si", 2.29, -0.11, -1.82], ["Si", -1.23, 1.93, 1.83], ["O", 1.29, -1.23, -2.41], ["O", -1.71, 0.5, 2.41], ["Si", -2.67, -0.12, -1.8], ["Si", 1.22, -2.37, 1.81], ["O", 3.21, -0.71, -0.65], ["O", -2.23, 2.43, 0.66], ["O", -1.71, 0.5, -2.94], ["O", 1.28, -1.23, 2.95]], "0, not settled": [["O", 0.29, -1.69, 0.7], ["O", -1.49, -0.86, -0.8], ["O", 0.25, 1.69, 1.0], ["O", 1.39, 0.98, -1.12], ["Si", 1.36, 2.24, -0.07], ["Si", -1.03, -2.4, -0.22], ["Si", -1.18, 2.0, 1.74], ["O", -1.63, 0.58, 2.34], ["Si", 2.37, -0.11, -1.89], ["O", 1.38, -1.23, -2.48], ["Si", -2.53, -0.19, -1.86], ["Si", 1.33, -2.33, 1.75], ["O", -2.19, 2.49, 0.59], ["O", -1.63, 0.47, -3.04], ["O", 3.34, -0.71, -0.75], ["O", 1.42, -1.27, 2.97]], "-1, not settled": [["O", -0.43, -0.59, 1.56], ["O", 1.22, 1.45, 0.01], ["O", -1.25, 1.52, -0.23], ["O", -0.76, -1.32, -1.48], ["Si", -0.06, 2.65, 0.24], ["O", 1.22, -2.38, -0.23], ["Si", -0.22, -2.73, -0.86], ["Si", 2.4, 1.75, -1.03], ["Si", -1.47, -0.77, 2.69], ["Si", -2.69, 1.47, -0.88], ["O", -0.15, 2.56, 1.95], ["Si", -1.68, -0.73, -2.69], ["O", 2.49, 0.51, -2.07], ["O", -2.68, 0.39, -2.1], ["O", -1.21, -3.27, 0.28], ["O", 2.33, -1.84, 2.13]]}}}, "notes": {"on all the methods": ["Charges from +1 to −1 were calculated, in a supercell of 72 atoms whose images lie 9.8 Å apart. There, at one mean-value k-point, away from Γ, VASP relaxed 24 defect structures with PBEsol, and then, with r²SCAN, the best at each charge that the defect held. A relaxation stops, often at its first step in the second functional, once it is predicted to gain under 4 meV more in the first or 8 meV in the second (16 after its first step), and that gain is counted. One that runs out of steps may have up to 50 meV left. The size correction (after Kumagai and Oba) uses a static permittivity of 4.4 to 4.6 by axis. Of the structures in PBEsol, 12 began from random places, at a charge of +1. Where PBEsol left other forms near the best there, the lowest few were relaxed in r²SCAN too. That stage found no clearly lower state that is counted. After all that, one more structure was supplied, since other runs of ours suggested a lower state or a further stable charge. At −1 there was one from a separate search of ours for the same defect, in r²SCAN and HSE06, whose moves of the atoms were copied from a wider supercell. That one was relaxed in r²SCAN in the first supercell and, if it was sound there, in the larger one, which decides. At −1 it gave the only state that the defect holds by itself in r²SCAN. No such find was supplied at other charges, whose changes in the larger supercell stay as they were.", "At a charge of −1 the defect has more electrons than its kind usually holds. The extra electrons may be trapped on the host's atoms beside it, and no run shows whether they would be lower if trapped far away.", "But for what was supplied, only its likeliest places and some random ones were calculated, so a lower one may have been missed.", "A guest that takes a host atom's site, and leaves that atom between the others, can count as this defect too, but the search often misses such forms. The values aren't compared with those of the two as separate defects, which may cost less.", "Only the nearest neighbours are listed, so longer bonds may be left out.", "Every value leaves out spin–orbit coupling, which in r²SCAN hardly changes the host's gap.", "The host was relaxed with its symmetry kept. On a coarser k-mesh that both codes took, VASP's gap with the supercell's PAW files differs from our DFT code's in HSE06 by −0.005 eV (−0.1%), and in DD-RSH-CAM by −0.001 eV (+0.0%).", "DD-RSH-CAM's share of exact exchange comes from the electronic permittivity in r²SCAN, and wasn't made self-consistent. Fitted to the screening in the random-phase approximation on r²SCAN's bands, its inverse range is 1.42 Å⁻¹.", "The search can still miss a lower structure. In 91 settled defects of a random sample, twelve further random starting structures at each charge that they held lowered the least energy at some Fermi level by over 0.1 eV in 11, in r²SCAN's first supercell. The median of those falls was 0.4 eV (17% of the gap), and the largest 1.9 eV. Counting unstable charges too, 27 of 424 states fell by over 0.1 eV. This record's values include no such further random structures.", "To scale any error here, 0.1 eV is 1.3% of this crystal's gap in HSE06. The tests and other runs of ours that the methods' notes cite mostly used earlier builds of the programs."], "on r²SCAN": ["Aligned by the mean electrostatic potential, HSE06's valence-band top lies 0.89 eV below r²SCAN's, and its conduction-band bottom 0.30 eV above r²SCAN's, whose gap is 6.60 eV with the supercell's settings. Unless it is said below, a deep level stays put while those edges move, so its depth changes by that edge's shift.", "With r²SCAN, VASP also relaxed the states that are stable or nearly so in a larger supercell, of 162 atoms whose images lie 13.8 Å apart, and corrected them likewise. That changed their energies by −0.01 eV at +1, −0.04 eV at 0 with the electron trapped and −0.07 eV at −1. The results include those changes, while the structures and the relaxation that follows a capture are the first cell's. Any other charge takes the change of the nearest one that was repeated without a trapped carrier. Counting from the valence-band top, the first cell alone gave (+1/0) at 6.42 eV; (0/−1) unsettled at 7.25 eV. Not all of that is settled.", "At a charge of +1, it has 4 O at 1.96 Å. At a charge of −1, it has 3 O at 1.72 to 1.98 Å, and one Si atom has moved 1.5 Å away from it. At a charge of 0 the defect has the localised electron. 32% of its orbital is on one O, with 26% on one Si and 24% in all on two more O nearby. The first O's 2 bonds to Si, of 1.61 Å, lengthen by between 0.04 and 0.11 Å. The angle between those two bonds closes from 143° to 101°.", "From its element at 0 K, whatever else that would form, it costs 1.43 eV less.", "The following capture's numbers are only for information, and aren't settled, since the energy of one of its two charges isn't. At a charge of 0 the defect can capture a hole from the valence-band top, which frees 6.39 eV. The atoms then move, by 4.0 amu^½ Å in mass-weighted distance, and give 3.52 eV to phonons, so the emission peaks at 2.87 eV. Of that relaxation, 0.41 eV is the correction for the cell's size, mostly for the ions' polarisation beyond it. The motion and its forces are only those within the cell. By the forces that set off that motion, the phonons' mean energy is 69 meV, and so the Huang–Rhys factor is 51. That makes the band 1.16 eV wide at half its height in the cold, and 1.24 eV at 300 K. The two states' parabolas cross 0.59 eV up, which is the classical barrier to capture without light. Any error in HSE06's gap passes into these energies.", "At a charge of 0 the electron is loosely trapped. In our tests such ones came out up to 1.1 eV deeper than in HSE06, so that charge's energy and levels aren't settled. A charge more negative than 0 would be unusual for this defect, and isn't counted. Whether a charge more negative than 0 is stable isn't known, since that turns on an energy that this method can't give.", "These numbers aren't settled, and are only for information. The charges that came out stable are +1, 0 and −1. With the Fermi level at the valence-band top, the formation energy came out at 2.06 eV at a charge of 0 and 9.28 eV at −1. A localised carrier's energy is from an orbital of the distorted cell without it, and moves with its band edge from r²SCAN to HSE06. Counted from the valence-band top, the runs put the level (+1/0) at 6.39 eV and the level (0/−1) at 7.22 eV.", "O₂ is taken as no richer than at 1000 K and 1 bar, and all else is at 0 K. With the Fermi level less than 4.33 eV above the valence-band top its energy is below zero, so it would form until it had pushed the Fermi level back.", "HSE06 often makes so wide a gap too narrow, by a few tenths of an eV or, in the widest, by over 2 eV, so levels may lie further from one edge or both than is given, and one just inside the true gap may be missed. The edges' error also passes into the formation energies of charged states, and of those with a shallow or localised carrier.", "The chemical potentials rest on energies at 0 K in r²SCAN, by our DFT code, of the elements, the host and any competing phases, each relaxed within its symmetry and searched for lower magnetic states in small cells. Those phases were picked from lists of known and predicted crystals by earlier calculations and learned potentials' estimates, so one may have been missed. Unmeasured cells that seem to be only the host with a little of the guest weren't counted.", "Between the charges +1 and −1 this Li's Bader charge changes by only 0.01 e, so the carriers that make that difference probably lie mostly on the host's atoms."], "on HSE06": ["Our DFT code then relaxed the perfect cell and four of the defect's structures in HSE06, on the same lattice. The perfect cell's atoms moved by up to 0.01 Å, which gained 0.03 eV, and the defect's structures were given the same moves beforehand. The valence-band top and the gap of 7.82 eV are HSE06's by our DFT code for the crystal's own cell, whose atoms were relaxed likewise, but on a k-mesh and with its symmetry kept. That widened the gap by 0.03 eV.", "The study in r²SCAN has these doubts. At a charge of 0 the electron is loosely trapped. In our tests such ones came out up to 1.1 eV deeper than in HSE06, so that charge's energy and levels aren't settled. A charge more negative than 0 would be unusual for this defect, and isn't counted. Whether a charge more negative than 0 is stable isn't known, since that turns on an energy that this method can't give. The hybrid started only from what was supplied, and from that study's structures and what those became in the other hybrid, so a level beside a charge of −1 isn't settled here either.", "At each structure's end our DFT code searched for a lower electronic state, with the net spin free. The atoms were held in that search, so it can miss a state that is lower only once they have moved. For the states that count it found none more than 0.03 eV lower.", "At a charge of 0 the defect was also relaxed from the structure and spin that it has in DD-RSH-CAM, which gave no clearly lower state that it holds tightly. Last, this hybrid relaxed the defect straight from each supplied structure. At −1 that gave the state that counts, whose gain on relaxing is from there.", "With r²SCAN, VASP also relaxed the states that are stable or nearly so in a larger supercell, of 162 atoms whose images lie 13.8 Å apart, and corrected them likewise. That changed their energies by −0.01 eV at +1, −0.04 eV at 0 and −0.07 eV at −1. HSE06 wasn't run in that cell, and its energies at those charges are given the same changes. Any other charge takes the change of the nearest one that was repeated without a trapped carrier. Where its own electron is spread and not trapped, that state takes the change of the one without it.", "As the Fermi level rises through the gap, the defect's charge seems to go from +1 to −1. (+1/−1) isn't settled, and came out 6.75 eV above the valence-band top and 1.07 eV below the conduction-band bottom. It takes more than one electron at once (negative U), and there the charge 0 lies 0.69 eV higher.", "Counting from the valence-band top, the study from r²SCAN's energies, in HSE06's gap of 7.79 eV on r²SCAN's structure, has (+1/0) at 6.39 eV; (0/−1) unsettled at 7.22 eV. That study's energy at a charge of 0 isn't plain r²SCAN's, whose self-interaction tends to spread a carrier. The trapped electron's energy is taken from its orbital, as calculated in the same structure without that carrier. Not all of that study's levels are settled.", "At a charge of +1, it has 4 O at 1.96 Å. At a charge of −1, it has 3 O at 1.71 to 1.98 Å, and one Si atom has moved 1.5 Å away from it.", "The defect's own relaxation in HSE06 gained 0.01 eV at +1, 0.05 eV at 0 and 2.25 eV at −1. With self-interaction taken out, the study in r²SCAN traps an electron 1.41 eV from the conduction-band bottom, at a charge of 0. Methods can differ by half an eV or more on such a carrier, even on one structure.", "HSE06 often makes so wide a gap too narrow, by a few tenths of an eV or, in the widest, by over 2 eV, so levels may lie further from one edge or both than is given, and one just inside the true gap may be missed."], "on DD-RSH-CAM": ["Our DFT code then relaxed the perfect cell and four of the defect's structures in DD-RSH-CAM, on the same lattice. The perfect cell's atoms moved by up to 0.10 Å, which gained 1.05 eV, and the defect's structures were given the same moves beforehand. The valence-band top and the gap of 10.96 eV are DD-RSH-CAM's by our DFT code for the crystal's own cell, whose atoms were relaxed likewise, but on a k-mesh and with its symmetry kept. That widened the gap by 0.13 eV. DD-RSH-CAM's share of exact exchange falls from 100% at short range to 42% at long range, which is the inverse of the crystal's electronic permittivity, and is half way between at 0.3 Å.", "The study in r²SCAN has these doubts. At a charge of 0 the electron is loosely trapped. In our tests such ones came out up to 1.1 eV deeper than in HSE06, so that charge's energy and levels aren't settled. A charge more negative than 0 would be unusual for this defect, and isn't counted. Whether a charge more negative than 0 is stable isn't known, since that turns on an energy that this method can't give. The hybrid started only from what was supplied, and from that study's structures and what those became in the other hybrid, so a level beside a charge of −1 isn't settled here either.", "At each structure's end our DFT code searched for a lower electronic state, with the net spin free. The atoms were held in that search, so it can miss a state that is lower only once they have moved. For the states that count it found none more than 0.03 eV lower.", "At a charge of 0 the defect was also relaxed from the structure and spin that it has in HSE06, which gave no clearly lower state that it holds tightly. Last, this hybrid relaxed the defect straight from each supplied structure. At −1 that gave the state that counts, whose gain on relaxing is from there.", "With r²SCAN, VASP also relaxed the states that are stable or nearly so in a larger supercell, of 162 atoms whose images lie 13.8 Å apart, and corrected them likewise. That changed their energies by −0.01 eV at +1, −0.04 eV at 0 and −0.07 eV at −1. DD-RSH-CAM wasn't run in that cell, and its energies at those charges are given the same changes. Any other charge takes the change of the nearest one that was repeated without a trapped carrier. Where its own electron is spread and not trapped, that state takes the change of the one without it.", "As the Fermi level rises through the gap, the defect's charge seems to go from +1 to −1. (+1/−1) isn't settled, and came out 9.04 eV above the valence-band top and 1.93 eV below the conduction-band bottom. It takes more than one electron at once (negative U), and there the charge 0 lies 0.71 eV higher.", "Counting from the valence-band top, the study from r²SCAN's energies, in HSE06's gap of 7.8 eV, has (+1/0) at 6.39 eV; (0/−1) unsettled at 7.22 eV. That puts (+1/0) 1.41 eV below HSE06's conduction-band bottom. That study's energy at a charge of 0 isn't plain r²SCAN's, whose self-interaction tends to spread a carrier. The trapped electron's energy is taken from its orbital, as calculated in the same structure without that carrier. Not all of that study's levels are settled.", "At a charge of +1, it has 4 O at 1.94 to 1.97 Å. At a charge of −1, it has 3 O at 1.68 to 1.99 Å, and one Si atom has moved 1.5 Å away from it.", "The defect's own relaxation in DD-RSH-CAM gained 0.03 eV at +1, 0.20 eV at 0 and 2.64 eV at −1. With self-interaction taken out, the study in r²SCAN traps an electron 1.41 eV from the conduction-band bottom, at a charge of 0. Methods can differ by half an eV or more on such a carrier, even on one structure.", "In our tests on oxides of Zn, Cd or main-group metals, DD-RSH-CAM's gap was usually wider than the measured one, in nine of them by 0.7 eV on average. So this gap may be too wide, and levels may lie nearer one edge or both than is given."]}, "run_times": ["HSE06 single point, with a search for lower states, in our DFT code (72 atoms): 12 s on one H200.", "HSE06 relaxation, with a search for lower states, in our DFT code, 2 runs (72 to 73 atoms): 12 to 29 s each on one H200.", "HSE06 band edges of the host in our DFT code (9 atoms): 10 s on 16 vCPUs (AMD EPYC).", "HSE06 relaxation of the host's own cell in our DFT code (9 atoms): 19 s on 8 vCPUs (AMD EPYC).", "HSE06 band edges of the host in our DFT code (9 atoms): 29 s on 8 vCPUs (Intel Xeon).", "HSE06 relaxation, with a search for lower states, in our DFT code, 4 runs (72 to 73 atoms): 217 to 589 s each on 8 vCPUs (AMD EPYC).", "DD-RSH-CAM single point, with a search for lower states, in our DFT code (72 atoms): 22 s on one H200.", "DD-RSH-CAM relaxation, with a search for lower states, in our DFT code, 2 runs (72 to 73 atoms): 17 to 38 s each on one H200.", "DD-RSH-CAM band edges of the host in our DFT code (9 atoms): 22 s on 16 vCPUs (AMD EPYC).", "DD-RSH-CAM relaxation of the host's own cell in our DFT code (9 atoms): 56 s on 8 vCPUs (AMD EPYC).", "DD-RSH-CAM band edges of the host in our DFT code (9 atoms): 30 s on 8 vCPUs (AMD EPYC).", "DD-RSH-CAM relaxation, with a search for lower states, in our DFT code, 4 runs (72 to 73 atoms): 410 to 1,366 s each on 8 vCPUs (AMD EPYC, Intel Xeon).", "DD-RSH-CAM relaxation, with a search for lower states, in our DFT code (72 atoms): 24 s on one H100.", "HSE06 single point of a reference in our DFT code (1 atoms): 10 s on 8 vCPUs (AMD EPYC).", "r²SCAN single point, with a search for lower states, in our DFT code, 4 runs (72 to 73 atoms): 33 to 53 s each on 8 vCPUs (AMD EPYC, Intel Xeon).", "r²SCAN single point of a reference in our DFT code (1 atoms): 3 s on 8 vCPUs (AMD EPYC)."]}